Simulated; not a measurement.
{"formula": "LaYMgZn", "space_group": "F-43m", "property": "optical response and colour of a metal", "method": {"name": "r²SCAN", "program": "dft", "known_error": "In our tests on 21 metals, its reflectance near 633 nm missed the measured one by 4 percentage points in the median, but by 19 to 28 in copper, TiN and AuAl₂, and in an earlier test by 38 in VN."}, "notes": ["The spectrum is that of independent particles, without local fields or spin–orbit coupling. The free electrons' damping isn't calculated, but taken as 0.1 eV. The transitions between bands are smeared by 0.1 eV, and their lifetimes, which would smooth peaks and dips, are left out.", "A reflectance is a flat surface's at normal incidence, and the colour is that of its mirror reflection in daylight. They and ε are means over polarisations. The film is free-standing and has that mean ε, and the sunlight is AM1.5G. The sphere is far smaller than the wavelength, and a value for a range is a mean over photon energy. The dip is the lowest clear local minimum from 390 to 750 nm, and its place is only rough.", "r²SCAN misplaces the f levels of La, so the transitions from or to them are unreliable.", "The lowest plasmon is taken as the first energy at which ε₁ rises through zero with an ε₂ under 2, or under 5 if that zero is sharp. The strongest peak of energy loss can lie far higher."], "values": {"unscreened_plasma_energy_of_free_electrons_eV": 3.02, "lowest_plasmon_eV": 5.08, "interband_onset_eV": null, "reflectance_percent": {"450 nm": 57, "550 nm": 52, "633 nm": 56, "650 nm": 56}, "permittivity_at_633_nm": {"ε1": -2.3, "ε2": 20}, "dip_in_reflectance": {"wavelength_nm": 520, "reflectance_percent": 50}, "interband_ε2": {"0.5 eV": 78, "0.75 eV": 34, "1 eV": 23, "1.25 eV": 23, "1.5 eV": 21, "2 eV": 19, "3 eV": 13, "5 eV": 2.5}, "plasmonic_quality_−ε1/ε2_at_633_nm": 0.12, "colour_CIELAB": {"L*": 78, "a*": 4, "b*": -2, "C*": 4}, "sunlight_absorbed_by_an_opaque_piece_percent": 43, "daylight_through_a_10_nm_film_percent": 26, "absorption_of_a_small_sphere_in_water_um2_per_um3": {"400 to 700 nm": 17, "700 to 1350 nm": 6.2}, "mean_interband_ε2_from_800_to_2500_nm": 31}, "structure": {"cell": {"a": 7.545}, "sites": [["La", "4a", 0, 0, 0], ["Y", "4b", 0.5, 0.5, 0.5], ["Mg", "4c", 0.25, 0.25, 0.25], ["Zn", "4d", 0.75, 0.75, 0.75]], "relaxed_in": "r²SCAN", "starting_structure": "a calculated one from the Alexandria database"}, "ground_state": {"method": "r²SCAN", "program": "dft", "energy_above_hull_meV_per_atom": 73, "magnetic_order": "none"}, "notes_on_the_results": {"notes": ["The mean ε₁ first rises through zero at 1.12 eV, but with an ε₂ of 23 that is too damped to count as a plasmon. The lowest zero that is sharp, or has little loss, is the plasmon at 5.08 eV.", "Up to 8 eV, the mean ε₂ of the transitions between bands has a local peak of 6.3 at 5.7 eV. It is already over 1 at 0.3 eV, the lowest energy that is looked at, so no onset is given. A clear window, in which it stays under 1 just above the plasmon, is looked for only where the plasmon lies under 5 eV.", "Between 0.5 and 5 eV, a small sphere of it in water absorbs with its most prominent peak at 4.92 eV, where its cross-section for each volume is 162 μm² per μm³ and ε is −2.7 + 3.0i. The sphere's plasmon needs ε₁ near −3.5 and a small ε₂."]}, "run_times": {"this_property": ["r²SCAN single point with independent-particle optics (4 atoms, 8×8×8 k-mesh, 71 bands, k·p interpolation between the k-points): 41 s on 4 vCPUs (Intel Xeon)."]}}